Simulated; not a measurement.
{"formula": "EuTiO3", "space_group": "Pm-3m", "property": "the band gap in LAK, TASK, mTASK or HLE17, semilocal stand-ins for a hybrid", "method": {"name": "a meta-GGA made for gaps, starting from the crystal as relaxed in r²SCAN", "program": "VASP 6.6.1", "settings": {"functional": "TASK"}, "run_in": "TASK", "in_general": "Each meta-GGA is self-consistent on the ground state's structure and magnetic order, without spin–orbit coupling. In our tests against measured gaps, mean errors for s–p semiconductors and wide-gap insulators were: TASK +0.1 and −0.5 eV, mTASK +0.4 and +0.5, LAK −0.2 and −2.4, HLE17 −0.3 and −1.7, and r²SCAN −0.6 and −2.5. All were low for oxides with empty d shells, and TASK averaged −0.7 in oxides and fluorides. VASP gives the levels, and our own scripts find the band edges. Any check in GPAW calls Libxc through a wrapper of our own for LAK and HLE17, and makes some of its PAW files afresh.", "caveats": ["In an insulator, potentials of this kind put the f levels of Eu too near the Fermi level. So a real gap that involves them usually comes out too small, and is often missing where the shell holds electrons.", "The ground state's runs didn't search the filling of the open d or f shell, so a state of lower energy, perhaps with a gap, may have been missed."]}, "notes": ["In an insulator, potentials of this kind put the f levels of Eu too near the Fermi level. So a real gap that involves them usually comes out too small, and is often missing where the shell holds electrons."], "values": {"band_gap_in_TASK_in_eV": 0, "excess_of_the_least_direct_gap_over_the_band_gap_in_TASK_in_eV": null}, "structure": {"cell": {"a": 3.899}, "sites": [["Eu", "1a", 0, 0, 0], ["Ti", "1b", 0.5, 0.5, 0.5], ["O", "3c", 0, 0.5, 0.5]], "relaxed_in": "r²SCAN", "starting_structure": "a measured one from the Crystallography Open Database"}, "notes_on_the_results": {"notes": ["Band gap in TASK, by VASP, on the structure and in the magnetic order that r²SCAN gave: none, or under 0.05 eV, as the valence and conduction bands touch or nearly do. It keeps the ground state's symmetry and order of moments, so a gapped state with the orbitals or the charges ordered otherwise would be missed.", "Band gap in r²SCAN itself, by our DFT code in the ground state: none, as the valence and conduction bands overlap, by at least 0.05 eV.", "Moments within atomic spheres in TASK: Eu 6.73 μB (r²SCAN has 6.68)."]}, "run_times": {"this_calculation": ["VASP, TASK ground state and band-edge search, including its r²SCAN start (10 atoms, 6×6×6 k-mesh, spin-polarised): 23 min on 16 vCPUs (Intel Xeon)."]}}